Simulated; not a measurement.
{"formula": "CdSe", "space_group": "F-43m", "property": "the elastic constants, and the bulk, shear and Young's moduli", "method": {"name": "small strains, starting from the crystal as relaxed in MS2", "program": "VASP 6.6.1", "run_in": "MS2", "as_run": ["VASP strained the relaxed crystal, in MS2."], "in_general": "The cell is strained slightly along each independent direction, its atoms are relaxed, and the elastic constants are read from the stresses, in the ground state's own method and magnetic order. The moduli are Hill's means for a dense polycrystal at 0 K. They say how a perfect crystal gives at first, and nothing of when it yields or breaks. Our DFT code, VASP or ABINIT gives the forces and stresses, and our own scripts fit the constants to them. Outside our DFT code they also relax the atoms, and they correct VASP's stress for its cutoff."}, "notes": ["VASP strained the relaxed crystal, in MS2."], "structure": {"cell": {"a": 6.11}, "sites": [["Cd", "4a", 0, 0, 0], ["Se", "4c", 0.25, 0.25, 0.25]], "relaxed_in": "MS2", "starting_structure": "a calculated one from the Materials Project"}, "values": {"bulk_modulus_in_GPa": 51, "shear_modulus_in_GPa": 15, "Young's_modulus_in_GPa": 41}, "notes_on_the_results": {"notes": ["Elastic constants in GPa (atoms relaxed under strains of about 1%): C₁₁ = 62.6, C₁₂ = 45.6, C₄₄ = 21.7.", "A polycrystal, by Hill's mean: bulk modulus 51.2 GPa, shear modulus 14.9 GPa, Young's modulus 40.8 GPa, Poisson's ratio 0.37."]}, "run_times": {"this_calculation": ["The learned potential PET-OMat, finite-difference Hessian to precondition DFT's relaxation, 2 runs (2 atoms): 11 to 14 s each on 4 vCPUs (AMD EPYC).", "VASP, MS2 relaxation in a fixed cell for the elastic constants, 2 runs (2 atoms, 1,024 k-points, 3 steps): 77 to 79 s each on 16 vCPUs (AMD EPYC).", "Together these used 43 vCPU-minutes."]}}